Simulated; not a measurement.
{"series": "The ions of MoH₆₋ₙClₙ, in the gas", "what_changes": "the number of H ligands that Cl replaces, n", "about": "These values are gathered from the members' own records, and the series may have further members that aren't given here. A pair of members is compared in the methods that have both. The methods disagree on it if two put it in opposite orders, each by more than any stated margin, and it's otherwise too close to tell if one is within that margin. Signs are counted likewise. A percentage is null where the mean size is within the margin. Agreement between methods doesn't show that they're right.", "quantities": [{"quantity": "the vertical ionisation energy, in eV", "methods_and_checks": ["Single points in PySCF, in a triple-zeta basis with diffuse functions (quadruple zeta for CCSD(T)), on ωB97X-D3(BJ) structures, with a shared spin–orbit shift and, unless the value is vertical, zero-point energy. A member may never have been made. The check that follows covers only the members that are marked as within it. On 24 measured vertical ionisation energies of transition metals' compounds (d⁰ and d¹⁰ halides and oxides, metallocenes and two carbonyls), ωB97M-V is off by a mean of 0.22 eV (2.3%), which passes the limit of 5% that was set beforehand, as do its trends."], "members": [{"member": "MoH6", "ωB97M-V": 10.63, "PBE0-D3(BJ)": 10.55, "r²SCAN-D4": 10.54, "B2GP-PLYP-D3(BJ)": 10.74, "CCSD(T)": 10.7}, {"member": "MoH2Cl4", "ωB97M-V": 10.39, "PBE0-D3(BJ)": 10.06, "r²SCAN-D4": 9.8, "B2GP-PLYP-D3(BJ)": 10.05, "CCSD(T)": 10.25}, {"member": "MoCl6", "note": "In the reference determinant of B2GP-PLYP-D3(BJ), MoCl6⁺ at the neutral's structure is a mixture of spins (⟨S²⟩ is 0.95, against 0.75 for a pure doublet), which makes B2GP-PLYP-D3(BJ) less sure.", "ωB97M-V": 11.15, "PBE0-D3(BJ)": 10.74, "r²SCAN-D4": 10.49, "B2GP-PLYP-D3(BJ)": 11.04, "CCSD(T)": 10.95}], "agreement": {"margin": 0.05, "all methods": {"on_each_member's_sign": {"agree": 3, "disagree": 0}, "on_each_pair's_order": {"agree": 2, "disagree": 0, "too_close_to_tell": 1}}, "PBE0-D3(BJ) against ωB97M-V": {"on_each_member's_sign": {"agree": 3, "disagree": 0}, "on_each_pair's_order": {"agree": 3, "disagree": 0}, "mean_difference": -0.273, "mean_absolute_difference_as_percent_of_the_mean_size": 2.5, "mean_absolute_difference_in_changes_between_members_as_percent_of_their_mean_size": 43.4}, "r²SCAN-D4 against ωB97M-V": {"on_each_member's_sign": {"agree": 3, "disagree": 0}, "on_each_pair's_order": {"agree": 2, "disagree": 0, "too_close_to_tell": 1}, "mean_difference": -0.447, "mean_absolute_difference_as_percent_of_the_mean_size": 4.2, "mean_absolute_difference_in_changes_between_members_as_percent_of_their_mean_size": 75.0}, "B2GP-PLYP-D3(BJ) against ωB97M-V": {"on_each_member's_sign": {"agree": 3, "disagree": 0}, "on_each_pair's_order": {"agree": 3, "disagree": 0}, "mean_difference": -0.113, "mean_absolute_difference_as_percent_of_the_mean_size": 1.7, "mean_absolute_difference_in_changes_between_members_as_percent_of_their_mean_size": 59.2}, "CCSD(T) against ωB97M-V": {"on_each_member's_sign": {"agree": 3, "disagree": 0}, "on_each_pair's_order": {"agree": 3, "disagree": 0}, "mean_difference": -0.09, "mean_absolute_difference_as_percent_of_the_mean_size": 1.3, "mean_absolute_difference_in_changes_between_members_as_percent_of_their_mean_size": 35.5}}}, {"quantity": "the adiabatic ionisation energy, in eV", "methods_and_checks": ["Single points in PySCF, in a triple-zeta basis with diffuse functions (quadruple zeta for CCSD(T)), on ωB97X-D3(BJ) structures, with a shared spin–orbit shift and, unless the value is vertical, zero-point energy. A member may never have been made. Each ion has the lowest form that any start reached. Other isomers weren't searched for, and may lie lower. The check that follows covers only the members that are marked as within it. On 23 measured adiabatic ionisation energies of transition metals' compounds (small oxides, carbonyls, Cp compounds and three monofluorides), ωB97M-V is off by a mean of 0.22 eV (2.9%), which passes the limit of 5% that was set beforehand, as do its trends."], "members": [{"member": "MoH6", "note": "MoH6⁺ has 3 new H–H contacts at a bonding distance (0.88, 0.89 Å). So this value isn't comparable with an intact ion's.", "ωB97M-V": 7.38, "PBE0-D3(BJ)": 7.53, "r²SCAN-D4": 7.84, "B2GP-PLYP-D3(BJ)": 7.55, "CCSD(T)": 7.67}, {"member": "MoH2Cl4", "note": "MoH2Cl4⁺ has 2 stretched or broken Mo–H bonds (3.34, 3.35 Å) and 1 new H–H contact at a bonding distance (0.75 Å). Without the long bonds, its pieces are MoCl4 (Hirshfeld charge +0.98) and H2 (Hirshfeld charge +0.02). So this value isn't comparable with an intact ion's.", "ωB97M-V": 7.21, "PBE0-D3(BJ)": 7.19, "r²SCAN-D4": 7.15, "B2GP-PLYP-D3(BJ)": 7.1, "CCSD(T)": 7.27}, {"member": "MoCl6", "note": "MoCl6⁺ has 1 stretched or broken Mo–Cl bond (3.74 Å) and 1 new Cl–Cl contact at a bonding distance (1.98 Å). So this value isn't comparable with an intact ion's. ωB97M-V is 0.48 eV from CCSD(T) for this value, so the main value is unsure. CCSD(T) is unsure, since its triples move it by 0.71 eV for this value.", "ωB97M-V": 8.73, "PBE0-D3(BJ)": 9.1, "r²SCAN-D4": 9.54, "B2GP-PLYP-D3(BJ)": 9.51, "CCSD(T)": 9.21}], "agreement": {"margin": 0.05, "all methods": {"on_each_member's_sign": {"agree": 3, "disagree": 0}, "on_each_pair's_order": {"agree": 3, "disagree": 0}}, "PBE0-D3(BJ) against ωB97M-V": {"on_each_member's_sign": {"agree": 3, "disagree": 0}, "on_each_pair's_order": {"agree": 3, "disagree": 0}, "mean_difference": 0.167, "mean_absolute_difference_as_percent_of_the_mean_size": 2.3, "mean_absolute_difference_in_changes_between_members_as_percent_of_their_mean_size": 25.7}, "r²SCAN-D4 against ωB97M-V": {"on_each_member's_sign": {"agree": 3, "disagree": 0}, "on_each_pair's_order": {"agree": 3, "disagree": 0}, "mean_difference": 0.403, "mean_absolute_difference_as_percent_of_the_mean_size": 5.7, "mean_absolute_difference_in_changes_between_members_as_percent_of_their_mean_size": 57.2}, "B2GP-PLYP-D3(BJ) against ωB97M-V": {"on_each_member's_sign": {"agree": 3, "disagree": 0}, "on_each_pair's_order": {"agree": 3, "disagree": 0}, "mean_difference": 0.28, "mean_absolute_difference_as_percent_of_the_mean_size": 4.5, "mean_absolute_difference_in_changes_between_members_as_percent_of_their_mean_size": 58.6}, "CCSD(T) against ωB97M-V": {"on_each_member's_sign": {"agree": 3, "disagree": 0}, "on_each_pair's_order": {"agree": 3, "disagree": 0}, "mean_difference": 0.277, "mean_absolute_difference_as_percent_of_the_mean_size": 3.6, "mean_absolute_difference_in_changes_between_members_as_percent_of_their_mean_size": 27.6}}}, {"quantity": "the adiabatic electron affinity, in eV", "methods_and_checks": ["Single points in PySCF, in a triple-zeta basis with diffuse functions (quadruple zeta for CCSD(T)), on ωB97X-D3(BJ) structures, with a shared spin–orbit shift and, unless the value is vertical, zero-point energy. A member may never have been made. Each ion has the lowest form that any start reached. Other isomers weren't searched for, and may lie lower. The check that follows covers only the members that are marked as within it. On 36 measured adiabatic electron affinities of transition metals' compounds (mostly oxides and carbonyls, with only two halides), ωB97M-V is off by a mean of 0.20 eV (9.8%), which passes the limit of 12% that was set beforehand, as do its trends."], "members": [{"member": "MoH6", "ωB97M-V": 1.54, "PBE0-D3(BJ)": 1.45, "r²SCAN-D4": 1.46, "B2GP-PLYP-D3(BJ)": 1.41, "CCSD(T)": 1.48}, {"member": "MoH2Cl4", "note": "MoH2Cl4⁻ has 1 new H–H contact at a bonding distance (0.83 Å). So this value isn't comparable with an intact ion's. ωB97M-V is 0.36 eV from CCSD(T) for this value, so the main value is unsure. In ωB97M-V the neutral is 0.92 eV lower at the anion's structure than at its own, so it has a lower form.", "ωB97M-V": 4.36, "PBE0-D3(BJ)": 3.96, "r²SCAN-D4": 3.62, "B2GP-PLYP-D3(BJ)": 3.79, "CCSD(T)": 4.0}, {"member": "MoCl6", "note": "ωB97M-V is 0.36 eV from CCSD(T) for this value, so the main value is unsure. CCSD(T) is unsure, since its triples move it by 0.65 eV for this value.", "ωB97M-V": 5.13, "PBE0-D3(BJ)": 4.72, "r²SCAN-D4": 4.42, "B2GP-PLYP-D3(BJ)": 4.42, "CCSD(T)": 4.77}], "agreement": {"margin": 0.05, "all methods": {"on_each_member's_sign": {"agree": 3, "disagree": 0}, "on_each_pair's_order": {"agree": 3, "disagree": 0}}, "PBE0-D3(BJ) against ωB97M-V": {"on_each_member's_sign": {"agree": 3, "disagree": 0}, "on_each_pair's_order": {"agree": 3, "disagree": 0}, "mean_difference": -0.3, "mean_absolute_difference_as_percent_of_the_mean_size": 8.2, "mean_absolute_difference_in_changes_between_members_as_percent_of_their_mean_size": 8.9}, "r²SCAN-D4 against ωB97M-V": {"on_each_member's_sign": {"agree": 3, "disagree": 0}, "on_each_pair's_order": {"agree": 3, "disagree": 0}, "mean_difference": -0.51, "mean_absolute_difference_as_percent_of_the_mean_size": 13.9, "mean_absolute_difference_in_changes_between_members_as_percent_of_their_mean_size": 18.4}, "B2GP-PLYP-D3(BJ) against ωB97M-V": {"on_each_member's_sign": {"agree": 3, "disagree": 0}, "on_each_pair's_order": {"agree": 3, "disagree": 0}, "mean_difference": -0.47, "mean_absolute_difference_as_percent_of_the_mean_size": 12.8, "mean_absolute_difference_in_changes_between_members_as_percent_of_their_mean_size": 16.2}, "CCSD(T) against ωB97M-V": {"on_each_member's_sign": {"agree": 3, "disagree": 0}, "on_each_pair's_order": {"agree": 3, "disagree": 0}, "mean_difference": -0.26, "mean_absolute_difference_as_percent_of_the_mean_size": 7.1, "mean_absolute_difference_in_changes_between_members_as_percent_of_their_mean_size": 8.4}}}, {"quantity": "the peak of the total cross section for ionisation by electrons, in Å²", "methods_and_checks": ["The binary-encounter-Bethe (BEB) model, on PySCF's Hartree–Fock orbitals with its threshold moved to DFT's ionisation energy, or on G₀W₀'s levels from ωB97X-D3(BJ). Both have core potentials beyond Ne. On 1 measured peak cross section of a transition metal's compound, BEB on Hartree–Fock's levels is off by 0.30 Å² (2.0%), but that is too few to judge."], "members": [{"member": "MoH6", "BEB on Hartree–Fock's levels": 8.31, "BEB on G₀W₀'s levels": 8.89}, {"member": "MoH2Cl4", "BEB on Hartree–Fock's levels": 16.8, "BEB on G₀W₀'s levels": 19.7}, {"member": "MoCl6", "BEB on Hartree–Fock's levels": 21.7, "BEB on G₀W₀'s levels": 25.7}], "agreement": {"BEB on G₀W₀'s levels against BEB on Hartree–Fock's levels": {"on_each_member's_sign": {"agree": 3, "disagree": 0}, "on_each_pair's_order": {"agree": 3, "disagree": 0}, "mean_difference": 2.49, "mean_absolute_difference_as_percent_of_the_mean_size": 16.0, "mean_absolute_difference_in_changes_between_members_as_percent_of_their_mean_size": 25.5}}}, {"quantity": "the mean static electronic polarisability, in Å³", "methods_and_checks": ["ωB97M-V without its VV10 term, in PySCF, with all electrons in x2c-TZVPPall and diffuse functions. The polarisability is the electronic part alone, from the dipole in small static fields. The check that follows covers only the members that are marked as within it. On 16 measured polarisabilities (of hydrides, halides, three metallocenes and OsO4), ωB97M-V is off by a mean of 0.31 Å³ (3.6%), which passes the limit of 6% that was set beforehand, as do its trends."], "members": [{"member": "MoH6", "ωB97M-V": 7.31}, {"member": "MoH2Cl4", "ωB97M-V": 16.6}, {"member": "MoCl6", "ωB97M-V": 22.5}]}]}